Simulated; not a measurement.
{"formula": "SrLaMo2O8", "space_group": "I-4", "property": "electric field gradients and quadrupole couplings", "method": {"name": "r²SCAN+U (U = 2.7 eV on Mo)", "program": "dft", "known_error": "In our tests on 74 crystals, none a known magnet or with a U, 83 quadrupole couplings lay typically 10% from the measured ones, but small ones can be far off, and in four salts with nearly degenerate d orbitals Fe's Mössbauer splittings were mostly 1.6 to 3 times too large."}, "notes": ["The gradients are for atoms at rest. Vzz is the tensor's principal value of largest size. A coupling is the size of eQVzz/h, for the isotope's tabulated quadrupole moment Q (Stone, IAEA, INDC(NDS)-0833, 2021). A site's number counts its element's sites in the structure's order.", "The gradients are those of the magnetic state, whose order, uneven filling of the orbitals or slight distortion can give a site a gradient or an asymmetry that the structure's symmetry forbids. Where it makes a site's atoms differ, the largest is given. An NQR line leaves out the hyperfine field of that order, which would split it.", "The remaining notes are on the crystal's structure and ground state.", "The gap in r²SCAN+U may be too narrow, but a U on Mo or W can also open a gap in a crystal that is really a metal.", "r²SCAN+U can choose the wrong magnetic order, or give one to a crystal that really has none.", "A U can give moments to a compound with one d electron that really has none, as it does the metal SrVO₃, and VO₂, whose ions really pair."], "caution": "Some of these results are doubtful; see the notes after them.", "values": {"sites": {"Sr": {"Vzz_1e21_V_per_m2": -3.91, "asymmetry": 0.0, "isotope": "87Sr", "quadrupole_coupling_size_MHz": 28.8, "highest_NQR_line_MHz": 4.8}, "La": {"Vzz_1e21_V_per_m2": 4.64, "asymmetry": 0.0, "Vzz_axis": "along c", "isotope": "139La", "quadrupole_coupling_size_MHz": 23.1, "highest_NQR_line_MHz": 4.95}, "Mo1": {"Vzz_1e21_V_per_m2": 5.82, "asymmetry": 0.0, "isotope": "95Mo", "quadrupole_coupling_size_MHz": 3.1, "highest_NQR_line_MHz": 0.929}, "Mo2": {"Vzz_1e21_V_per_m2": -2.79, "asymmetry": 0.0, "isotope": "95Mo", "quadrupole_coupling_size_MHz": 1.49, "highest_NQR_line_MHz": 0.446}, "O1": {"Vzz_1e21_V_per_m2": 2.79, "asymmetry": 0.25, "isotope": "17O", "quadrupole_coupling_size_MHz": 1.73, "highest_NQR_line_MHz": 0.512}, "O2": {"Vzz_1e21_V_per_m2": 3.88, "asymmetry": 0.88, "isotope": "17O", "quadrupole_coupling_size_MHz": 2.4, "highest_NQR_line_MHz": 0.649}}}, "structure": {"cell": {"a": 5.398, "c": 11.857}, "sites": [["Sr", "2a", 0, 0, 0], ["La", "2c", 0, 0.5, 0.25], ["Mo", "2b", 0, 0, 0.5], ["Mo", "2d", 0, 0.5, 0.75], ["O", "8g", 0.1452, 0.2345, 0.4184], ["O", "8g", 0.1585, 0.7513, 0.8269]], "relaxed_in": "r²SCAN+U (U = 2.7 eV on Mo)", "starting_structure": "a calculated one from the Alexandria database"}, "ground_state": {"method": "r²SCAN+U", "program": "dft", "energy_above_hull_meV_per_atom": 30, "magnetic_order": "antiferromagnetic"}, "notes_on_the_results": {"notes": ["Where the asymmetry is near 1, Vzz's sign and axis say little.", "The remaining notes are on the crystal's structure and ground state.", "The electrons with a U may settle in several states, and this is the lowest that a search found in this cell."]}, "run_times": {"this_property": ["r²SCAN+U single point with electric field gradients (24 atoms, 128 k-points, spin-polarised): 53 s on 16 vCPUs (AMD EPYC)."]}}